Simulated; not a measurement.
{"formula": "SmCo2P2", "space_group": "I4/mmm", "property": "orbital make-up of the electronic states", "method": {"name": "r²SCAN, with Löwdin's projections of the states", "program": "our DFT code", "known_error": "In our tests on 61 crystals, our DFT code and VASP agreed within 0.05 eV on a centre and 1 point on a share nine times in ten, but another choice of orbitals often changes a share by 10 to 60% of itself, and typically moves a centre by 0.1 eV, or by 0.3 for an early metal's d and 0.7 for a metal's p."}, "notes": ["Our DFT code projects the states on free atoms' orbitals, made orthogonal by Löwdin's method, and our own script averages over energy, so counts and shares are approximate.", "A shell's centre is the mean energy of the middle 80% of its filled states, over all its element's atoms, and its marks are the means around their 10% and 90% points. Its count includes its share of the bonds, so a formally empty shell has one too.", "Energies are from the Fermi level, and states are counted down to −12 eV, or −17 for Sm 5d and P 3p. A shell may have gaps between its marks, so its centre is a mean and needn't be a level. Weight in a distant band can pull a mark far out, and the centre too.", "Densities of states are of both spins, and are converged to about 5%, except beside narrow peaks and in dips. Those at the Fermi level are averaged over about 0.1 eV, so beside a steep edge they take in its tail.", "The rest of the states lies in shells that aren't named, such as most elements' outer s, or in no orbital, as between the atoms. Most metals' empty p shells aren't projected on, so their neighbours' counts and shares take in part of that weight.", "The d shell of Sm is wide enough to take in part of the neighbours' states, so its weight in the filled states and at the Fermi level can be too high.", "The remaining notes are on the crystal's structure and ground state.", "Sm is calculated as trivalent, with its 4f electrons held in the core, so their moment and levels are left out. Its PAW file is pslibrary's, regenerated with an added f projector that was set by agreement with VASP.", "r²SCAN can give a metal moments that are too large, or that the real one lacks, and can choose the wrong order."], "caution": "The crystal's structure or ground state is in some doubt; see the notes after the results.", "values": {"filled_shells": {"Sm 5d": {"electrons_per_atom": 2.4, "centre_eV": null, "lower_mark_eV": null, "upper_mark_eV": -0.5}, "Co 3d": {"electrons_per_atom": 8.0, "centre_eV": -2.24, "lower_mark_eV": -4.7, "upper_mark_eV": -0.7}, "P 3p": {"electrons_per_atom": 3.6, "centre_eV": -4.97, "lower_mark_eV": -6.9, "upper_mark_eV": -2.3}}, "states_at_the_fermi_level_per_eV_per_atom": 0.39, "mean_states_per_eV_per_atom_in_ranges_from_the_fermi_level": {"−1.5 to 0 eV": 0.85, "−0.3 to 0 eV": 0.51, "0 to 0.3 eV": 0.29, "0 to 1.5 eV": 0.46}, "shares_at_the_fermi_level_percent": {"Co 3d": 54, "Sm 5d": 18, "P 3p": 18, "the rest": 10}, "states_at_the_fermi_level_per_eV_per_atom_of_its_element": {"Sm 5d": 0.36, "Co 3d": 0.53, "P 3p": 0.18}}, "structure": {"cell": {"a": 3.876, "c": 9.484}, "sites": [["Sm", "2a", 0, 0, 0], ["Co", "4d", 0, 0.5, 0.25], ["P", "4e", 0, 0, 0.367]], "relaxed_in": "r²SCAN", "starting_structure": "a calculated one from the Materials Project"}, "ground_state": {"method": "r²SCAN", "program": "our DFT code", "energy_above_hull_meV_per_atom": 0, "magnetic_order_without_4f_moments": "antiferromagnetic", "kind_of_order_is_decided_in_this_method": false}, "notes_on_the_results": {"notes": ["Part of Sm 5d lies far down, among the s bands, which pull its lower mark down to −10.1 eV, and can pull its centre too, which comes out at −3.42 eV, so neither is given as a value.", "Within 1.5 eV of the Fermi level the density of states, per eV and atom and averaged over about 0.1 eV, is highest (1.74) at the lower end of that range. Within 1.5 eV of the Fermi level it is lowest (0.18) at +0.60 eV.", "The remaining notes are on the crystal's structure and ground state.", "Learned potentials relaxed some other structures of this formula and put them higher, and DFT didn't calculate them, so one may still be lower.", "The magnetic order is undecided, since the lowest states are too close to rank with confidence."]}, "run_times": {"this_property": ["Our DFT code, r²SCAN single point with density of states (10 atoms, 324 k-points, 2,023-point k-mesh for the density of states, spin-polarised): 18 s on 16 vCPUs (AMD EPYC)."]}}